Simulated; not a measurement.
{"step": "Ti(CH3CH(CH2)CH3)(N(CH3)2)2Cl* → Ti(N(CH3)2)2Cl* + CH3CH(CH2)CH3*", "abbreviations": {"CH3CH(CH2)CH3": "isobutyl, C4H9"}, "face": "γ-TiAl(110)", "about": "Part of a network of reactions for the thermal atomic layer deposition of TiAl on itself. The slab was cut from the crystal at rev-vdW-DF2's lattice (a = 2.808, c = 4.064 Å), and is 8.4 Å thick, with its lowest 57% of atoms held and Al outermost. Its indices are those of the usual four-atom cell, whose a is √2 times that one. In rev-vdW-DF2 it had the lowest surface energy, by only 1 to 3%, of 8 endings of 5 low-index faces that aren't polar, each in its smallest cell, at chemical potentials midway between those of the film's equilibria with its two neighbouring solids. In rev-vdW-DF2's tests of this slab with Cl, CO and an adatom, a finer k-mesh than the energies' moved an energy of adsorption by up to 0.02 eV (1.3%), a wider cell (where the site was the same) by 0.02 eV (1.4%), and more held layers by 0.09 eV (6.0%), where the percentages are of those energies' mean size. The film is taken to be this form of the crystal, though it may grow in another, or be amorphous. The clean slab has no moment in rev-vdW-DF2, but r²SCAN+rVV10 has a magnetic state that is 5 meV an atom lower, which isn't used.", "method": "Plane-wave PAW DFT in our DFT code. rev-vdW-DF2 made the structures and vibrations, from starts that learned potentials proposed, and r²SCAN+rVV10, optB88-vdW and RPBE are single points on those structures. optB88-vdW is close kin to rev-vdW-DF2, so their agreement shows little, and RPBE has no dispersion, so it binds large fragments too weakly. A star marks what is adsorbed. Each fragment is alone in its cell on a clean face, where a film that grows is crowded and rough. Energies are electronic, with no zero-point energy unless they say so. The slab is Al64Ti48, with its lowest 64 atoms held, in a cell of 1.83 nm² by 27.5 Å, with a dipole correction. Its k-mesh is 2×2 shifted for structures and 2×2 shifted for energies, which are extrapolated from a Gaussian smearing of 0.2 eV. Each energy had a search for lower electronic states. rev-vdW-DF2's also tested for a magnet, and the other methods have spin only where it found one. Wavenumbers are with the slab held still, so by the reduced mass the stretch of a bond to one of its atoms is too low, by up to about half where that atom is much the lighter. Reactants and products are each at their lowest found, and apart, from runs that aren't among those timed here. Atoms count as bonded within 1.22 times the sum of their covalent radii plus 0.1 Å, and hollows of different stacking aren't told apart.", "search": "The learned potential PET-MAD began 18 scans and 40 guesses with the bonds half made, and refined the lowest, which it also tried at 24 other places. Another learned potential climbed from 32 copies of the lowest tops. DFT tried 2 of the lowest paths, and a lower one may exist. Moves between sites and conformers are taken to be faster than the step. One calculator jumped between all these structures, which is the likely cause of any warning on its trajectory's energy.", "known_errors": ["Against 15 barriers of small molecules on Ru, Rh, Ir and NiAl, derived from measurements (three are those of functionals that match molecular beams, one of them RPBE), the mean absolute error was 0.41 eV (46% of the mean size) in rev-vdW-DF2, 0.50 (55%) in r²SCAN+rVV10, 0.35 (39%) in optB88-vdW and 0.16 (18%) in RPBE. On average rev-vdW-DF2 put the 7 from the gas 0.56 eV (77%) too low, the 5 splittings on the surface 0.29 eV (31%) too low and the 3 recombinations 0.28 eV (22%) too high. In rev-vdW-DF2, 29 differences between them of over 0.2 eV (0.87 on average) were 58% off, and 86% had the right sign. So rev-vdW-DF2 missed our pass mark (0.2 eV and 25%, with differences under 50% off and 85% right in sign). RPBE met it. Trends between faces are barely tested. No measured case had a halogen, a precursor or a large ligand, or was on Mo or a silicide.", "In all 26 whole reactions that were checked against tabulated enthalpies (of metal halides, carbonyls and RuO₄), all four methods put the way from the gaseous precursor to the film too far uphill, by a mean 1.6 to 1.9 eV a molecule (47% to 57% of the mean size). Their spread doesn't show this error, and how it's shared among the steps is unknown.", "A random 162 steps were searched again on PET-MAD alone, about three times as hard and from another seed. In rev-vdW-DF2 its top was over 0.1 eV lower (about 14% of a typical barrier) in 24, and that much higher in 11. Only 10 of the lower ones were converged saddles that lead to the products, and those were at most 0.5 eV lower.", "As a test of the program alone, VASP made r²SCAN+rVV10 single points on the same structures for 1099 steps of smaller fragments without spin. Its barriers differed from our DFT code's by a mean 0.004 eV (0.6% of their mean size), and by at most 0.03."], "outcome": "The top is a saddle that was converged on DFT's forces, with a negative curvature along its mode. DFT relaxations from its two sides gave the structures before and after it. Those could stop at 0.05 eV/Å, so either may be a shelf and no true minimum.", "top_above_the_reactants_eV": {"rev-vdW-DF2": 0.48, "r²SCAN+rVV10": 0.57, "optB88-vdW": 0.48, "RPBE": 0.31, "range": "0.26 eV, 57% of their mean size (0.09 eV without RPBE)"}, "reaction_energy_eV": {"rev-vdW-DF2": -0.27, "r²SCAN+rVV10": -0.21, "optB88-vdW": -0.31, "RPBE": -0.81, "range": "0.60 eV, 150% of their mean size (0.10 eV without RPBE)", "signs": "agree"}, "rates": {"about": "By transition-state theory, at kT/h over the highest in free energy of the top and the two sides, with no tunnelling, diffusion or count of equivalent paths. Where two fragments meet, a constant is per site, and is to be multiplied by both coverages. The adsorbate's atoms vibrate harmonically on a rigid slab, with imaginary modes and those under 50 cm⁻¹ raised to that, which understates the entropy of what is loosely bound.", "°C": [200, 300, 400], "forward": {"rev-vdW-DF2_zero_point_change_to_the_top_eV": -0.06, "rev-vdW-DF2_prefactor_over_the_top_at_300_°C_per_s": "1.6e+13", "log10_rate_constant_per_s": {"rev-vdW-DF2": [8.7, 9.5, 10.1], "r²SCAN+rVV10": [7.8, 8.8, 9.5], "optB88-vdW": [8.7, 9.6, 10.2], "RPBE": [10.5, 11.1, 11.4], "range": [2.7, 2.3, 1.9], "range_without_RPBE": [0.9, 0.8, 0.7]}}, "backward": {"rev-vdW-DF2_zero_point_change_to_the_top_eV": 0.0, "rev-vdW-DF2_prefactor_over_the_top_at_300_°C_per_s": "1.3e+11", "log10_rate_constant_per_s": {"rev-vdW-DF2": [3.1, 4.5, 5.5], "r²SCAN+rVV10": [2.8, 4.2, 5.3], "optB88-vdW": [2.7, 4.2, 5.2], "RPBE": [-0.8, 1.3, 2.7], "range": [3.9, 3.2, 2.8], "range_without_RPBE": [0.4, 0.3, 0.3]}}}, "in_rev-vdW-DF2": {"apart": {"Ti(CH3CH(CH2)CH3)(N(CH3)2)2Cl*": "Ti to 4 Al and 1 Ti; C to 1 Al; N to 1 Al (×2); Cl to 1 Al", "Ti(N(CH3)2)2Cl*": "Ti to 4 Al and 1 Ti; N to 1 Al (×2)", "CH3CH(CH2)CH3*": "C to 1 Al"}, "along_the_path": {"before": {"eV_against_the_top_on_the_structures_mesh": -0.46, "parting_Ti1–C2_Å": 2.24, "bonded": "Ti to 4 Al and 1 Ti; C to 1 Al; N to 1 Al (×2); Cl to 1 Al"}, "top": {"eV_against_the_top_on_the_structures_mesh": 0.0, "parting_Ti1–C2_Å": 4.01, "bonded": "Ti to 4 Al and 1 Ti; C to 2 Al; N to 1 Al (×2); Cl to 1 Al"}, "after": {"eV_against_the_top_on_the_structures_mesh": -0.78, "parting_Ti1–C2_Å": 5.12, "bonded": "Ti to 4 Al and 1 Ti; C to 1 Al; N to 1 Al (×2); Cl to 1 Al"}}, "at_the_top": {"bonds_to_the_slab_Å": {"Ti1–Ti(s)": [2.68], "Ti1–Al(s)": [2.76, 2.82, 2.85, 3.15], "C2–Al(s)": [2.24, 2.46], "N19–Al(s)": [2.0], "N28–Al(s)": [1.98], "Cl33–Al(s)": [2.45]}, "own_bonds_Å": {"C2–C5": 1.54, "C5–C7": 1.53, "C5–C11": 1.53, "Ti1–N19": 2.18, "C15–N19": 1.47, "N19–C20": 1.48, "Ti1–N28": 2.17, "C24–N28": 1.47, "N28–C29": 1.48, "Ti1–Cl33": 2.42}, "bader_charge_e": -1.96, "bader_charges_e": {"Ti1": 1.15, "C2": -0.69, "C5": 0.07, "C7": 0.01, "C11": 0.02, "C15": 0.3, "N19": -1.36, "C20": 0.3, "C24": 0.28, "N28": -1.36, "C29": 0.31, "Cl33": -0.75}, "work_function_eV": {"clean": 4.27, "with_it": 3.78}, "d_band_centre_of_the_bonded_atoms_when_clean_eV": 1.13, "moment_of_the_cell_μB": 0.28, "largest_move_of_a_slab_atom_Å": 0.25, "wavenumbers_cm-1": "22i 63 73 78 81 102 106 116 123 131 136 157 186 187 197 205 209 217 228 249 256 259 271 283 293 305 324 327 382 389 395 419 463 487 488 493 794 888 894 900 922 936 955 1021 1024 1045 1069 1071 1098 1099 1123 1124 1140 1150 1167 1197 1201 1276 1301 1341 1361 1374 1380 1383 1406 1411 1416 1421 1431 1433 1435 1436 1437 1439 1446 1450 1451 1459 2730 2831 2857 2868 2877 2891 2894 2909 2910 2914 2918 2933 2944 2974 2979 2985 2990 3006 3022 3024 3048", "structure_Å": "Ti1 0.00 0.00 1.49; C2 -0.95 3.87 1.96; H3 -2.07 3.85 1.99; H4 -0.74 3.05 2.66; C5 -0.50 5.21 2.58; H6 -0.43 5.95 1.76; C7 0.88 5.14 3.24; H8 1.17 6.14 3.62; H9 1.66 4.81 2.54; H10 0.88 4.45 4.10; C11 -1.55 5.72 3.57; H12 -1.68 5.02 4.41; H13 -2.52 5.86 3.08; H14 -1.25 6.70 3.99; C15 1.86 1.88 3.04; H16 2.87 2.27 3.27; H17 1.37 1.63 4.00; H18 1.31 2.68 2.55; N19 1.95 0.70 2.16; C20 2.89 -0.25 2.79; H21 2.53 -0.55 3.79; H22 3.88 0.23 2.91; H23 3.00 -1.16 2.18; C24 -2.57 0.92 2.71; H25 -2.09 1.14 3.68; H26 -2.41 1.77 2.03; H27 -3.66 0.85 2.89; N28 -2.05 -0.32 2.11; C29 -2.50 -1.45 2.94; H30 -2.25 -2.41 2.47; H31 -3.60 -1.41 3.07; H32 -2.04 -1.43 3.95; Cl33 0.46 -2.18 2.43; Ti(s) -0.06 0.23 -1.18; Al(s) -2.43 -0.60 0.18; Al(s) -0.01 2.86 0.18; Al(s) -0.10 -2.35 0.05; Al(s) 2.29 1.13 0.24; Al(s) -2.25 4.37 -0.07"}}, "notes": ["Whatever has over nine atoms other than H is in a wider cell than the rest. Each energy is taken against its own cell's clean slab."], "doubts": ["Some of these results are doubtful; see the notes after them."], "notes_on_the_results": {"doubts": ["The top has a moment, but r²SCAN+rVV10 would make the whole slab a magnet. So that method ran without spin, and its energy includes rev-vdW-DF2's change with spin, of -0.00 eV.", "The top has a moment in RPBE that differs from rev-vdW-DF2's by over 2 μB, so that energy may include the slab's own magnetism.", "The top had the program's warning on its electronic state: unconfirmed state."]}, "run_times": ["a search for a fragment's poses with the learned potential PET-MAD (145 atoms): 1,522 s on 16 vCPUs (AMD EPYC).", "a search for a step's saddles with the learned potential PET-MAD (145 atoms): 2,505 s on 16 vCPUs (AMD EPYC).", "rev-vdW-DF2 search for a saddle and its ends in our DFT code, with the learned potential PET-MAD choosing the steps (145 atoms): 2,667 s on 16 vCPUs (AMD EPYC).", "rev-vdW-DF2 relaxation of a slab in our DFT code (112 atoms): 58 s on 16 vCPUs (AMD EPYC).", "rev-vdW-DF2 single point on a slab in our DFT code, with a search for lower electronic states, 4 runs (112 to 145 atoms): 32 to 765 s each on 16 vCPUs (AMD EPYC).", "r²SCAN+rVV10 single point on a slab in our DFT code, with a search for lower electronic states, 2 runs (112 to 145 atoms): 96 to 145 s each on 16 vCPUs (AMD EPYC).", "optB88-vdW single point on a slab in our DFT code, with a search for lower electronic states, 2 runs (112 to 145 atoms): 53 to 3,102 s each on 16 vCPUs (AMD EPYC, Intel Xeon).", "RPBE single point on a slab in our DFT code, with a search for lower electronic states, 2 runs (112 to 145 atoms): 35 to 1,281 s each on 16 vCPUs (AMD EPYC).", "searches for saddles and their ends with a learned potential, and not DFT (145 atoms): 17 s on one shared H100.", "rev-vdW-DF2 force constants of an adsorbate by finite differences in our DFT code, 6 runs (145 atoms): 1,709 to 3,191 s each on 16 vCPUs (AMD EPYC, Intel Xeon)."]}